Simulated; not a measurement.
{"formula": "AlSb", "crystal": "AlSb", "space_group": "F-43m", "property": "how much a point defect lowers the lattice thermal conductivity", "of": {"defect": "Si on Al's site", "site": "4a (0, 0, 0)", "charge": 1, "unpaired_electrons": 0, "guest's_distance_from_that_site_in_r²SCAN_Å": 0.01, "masses_amu": {"Si": 28.1, "Al": 27.0}, "1e20_per_cm3_as_percent_of_the_atoms": 0.3}, "series": ["Defects on Al's site in AlSb, at a charge of +1, as scatterers of heat", "Si on Al's site in AlSb, at each charge, as a scatterer of heat", "Si on Al's site in different crystals, at a charge of +1, as a scatterer of heat"], "method": {"programs": "VASP 6.6.1 for the forces, phono3py 4.13 for three-phonon scattering and the Boltzmann equation, FourPhonon 1.3 for four-phonon scattering, and our own scripts for the sum over the three lowest branches, isotope scattering (by Tamura's formula), relaxations, force constants and T-matrix", "steps": ["The defect's spin and starting structure were taken from a separate search of ours in VASP, among several structures.", "It was relaxed in r²SCAN in supercells of 64 and 216 sites, and from r²SCAN's structure in HSE06 and in PBEsol in 64, each at that method's own lattice constants, in a uniform background charge. Since one k-point can distort a defect in the small supercell, r²SCAN relaxed it there with 4 symmetric ones, and the force that one alone then leaves was taken out of the other two methods' relaxations. Its distances and stretching constants are given for the large supercell in r²SCAN, and for the small one in the other two.", "In each of those, force constants were calculated for the guest and its first neighbours, and for any far-moved or spin-bearing atoms and their neighbours, by moves of ±0.02 Å, with symmetry used for equivalent atoms. In r²SCAN's small supercell that was done for the nearest 17 atoms, out to about the second neighbours, and every method takes the outer ones' part from there. HSE06 and PBEsol take the change from the small supercell to the large one from r²SCAN. Further out, to about 12 Å, the change in the force constants comes from the defect's strain and the pure crystal's third-order constants.", "Each phonon's rate of scattering is the T-matrix's, which holds to all orders for one defect in an endless crystal (after Mingo and others, 2010). It's averaged over the defect's orientations, multiplied by the concentration, and added to the phonon's other rates. A rate that is given for a frequency is a weighted mean over the phonons within about 12% of it, each scaled to it as the fourth power (or within about 20% and as the square, for the pure crystal's). So near a sharp resonance it can be far from the rate at that very frequency. Mass and bonds interfere, so their separate parts don't add up to the whole. A resonance here is a frequency at which one scattering channel's phase shift rises through an odd multiple of π/2, where that channel scatters as strongly as it can. It may be sharp or very broad, and is counted only if the shift goes on by at least 0.1π before it falls back. The shifts are found with the crystal's spectrum smoothed over about 0.2% of its highest frequency, so a resonance that needs a sharper feature of that spectrum, such as a flat band's edge, isn't counted. In 200 tests on coarser grids of frequencies and wavevectors, 96% gave the same result within 3%. In the others the lowest resonance moved by up to 60%, or was found on only one grid.", "The pure crystal was relaxed in each method, at 0 K and with no thermal expansion. HSE06's was relaxed in r²SCAN with the hybrid's change in the forces and stress added, as found in a supercell of 64 atoms.", "Its harmonic force constants come from moving each atom by ±0.02 Å, in r²SCAN in a supercell of 216 atoms. HSE06's and PBEsol's are those, plus the method's own difference from r²SCAN in 64 atoms. Each supercell has one k-point, away from Γ, and a cutoff of 420 eV. The dipoles' long-range part has VASP's Born charges in PBEsol, and the electronic permittivity in r²SCAN from our DFT code. It's multiplied by 1.05 in HSE06 and 0.91 in PBEsol, as fitted to their distant force constants.", "Its third- and fourth-order constants were fitted to the forces in small, randomly shaken supercells, in r²SCAN and in PBEsol. HSE06 has no fit of its own. It takes r²SCAN's, with the third order multiplied by 1.04, the ratio of the two methods' cubic forces in one shaken supercell.", "The conductivity is the lattice's alone, with three-phonon, four-phonon and natural isotope scattering, and is a mean over directions unless one is named. Relaxation times were summed over a mesh of 29,791 wavevectors, except in the three lowest branches, which our own script summed over 6,000 distinct ones that crowd towards Γ. There the three- and four-phonon rates are interpolated, with the three-phonon ones near Γ calculated on meshes two and four times as fine. For longer waves than were calculated, both are taken to fall as the square of the frequency. What the full solution of the Boltzmann equation adds to the relaxation times' result was taken from a mesh of 9,261 wavevectors, and the tunnelling between branches was added."], "known_error": "This method missed our pass mark against measurements at 300 K. For 11 impurities that give few free carriers, r²SCAN's added thermal resistivity is typically off by a factor of 1.6, either way, where the mark was 1.5. The worst three are off by 2.5 to 3, and the conductivity itself typically by 22%. Of 21 pairs of their samples that differ clearly, 15 are in the right order. A twelfth impurity gave no result. It's much worse for dopants that give free carriers. For five in Si, 3C-SiC and GaN, the measured added resistivity is typically four times r²SCAN's, and can be far more, probably because the carriers' own scattering is left out. So these values aren't those of a crystal with that many free carriers. The change in the force constants is cut off beyond the nearest atoms, in every method alike. Against r²SCAN's own forces for a frozen sound wave, on ten dopants, that put the bonds' part of the scattering off by about 10% in the middle of the acoustic band, and by a typical factor of 1.5 (2.7 at worst) at the lowest frequencies tested, either way. Against published calculations of 12 defects, r²SCAN's added resistivity is within 40% for nine. For three shallow dopants it's about two to four times smaller than theirs, which we haven't explained."}, "results": {"r²SCAN": {"mean_conductivity_at_300_K_without_free_carriers_W_per_m_K": {"pure": 62.6, "1e17 per cm³": 62.6, "1e18 per cm³": 62.4, "1e19 per cm³": 60.3, "1e20 per cm³": 48.0, "1e21 per cm³": 26.0}, "defects_per_cm3_that_lower_it_by": {"a tenth": 3.1e+19, "half": 5.5e+20}, "with_1e20_defects_per_cm3": {"fall_at_300_K_percent": 23, "added_thermal_resistivity_at_300_K_m_K_per_kW": 4.9, "conductivity_at_300_K_with_part_of_the_scattering_W_per_m_K": {"the change of mass alone": 62.5, "the change of the bonds alone": 47.9}, "other_conductivities_W_per_m_K": {"at 200 K": {"pure": 104, "with_defects": 71.5}, "at 400 K": {"pure": 42.9, "with_defects": 35.4}, "at 600 K": {"pure": 25.1, "with_defects": 22.4}, "with boundaries that limit free paths to 20 nm, at 300 K": {"pure": 6.33, "with_defects": 5.52}, "with boundaries that limit free paths to 100 nm, at 300 K": {"pure": 17.9, "with_defects": 14.4}, "with boundaries that limit free paths to 1000 nm, at 300 K": {"pure": 42.6, "with_defects": 31.9}}, "below_which_half_of_the_heat_is_carried_by_relaxation_times_at_300_K": {"frequency_THz": {"pure": 1.9}, "free_path_nm": {"pure": 350}}, "mean_scattering_rates_of_phonons_at_300_K_per_ns": {"0.5 THz": {"by_the_defects": 0.004, "by_their_mass_alone": 5.6e-06, "by_their_bonds_alone": 0.004, "in_the_pure_crystal": 1.5}, "1 THz": {"by_the_defects": 0.095, "by_their_mass_alone": 0.00011, "by_their_bonds_alone": 0.096, "in_the_pure_crystal": 2.8}, "1.5 THz": {"by_the_defects": 1.8, "by_their_mass_alone": 0.0012, "by_their_bonds_alone": 1.8, "in_the_pure_crystal": 8.6}, "2 THz": {"by_the_defects": 12, "by_their_mass_alone": 0.0063, "by_their_bonds_alone": 12, "in_the_pure_crystal": 19}, "3 THz": {"by_the_defects": 16, "by_their_mass_alone": 0.0071, "by_their_bonds_alone": 17, "in_the_pure_crystal": 14}}}, "lowest_resonance": "none up to 3.7 THz, below which over 90% of the pure crystal's heat is carried", "the_guest's_neighbours": [{"to": "4 Sb", "distance_Å": 2.63, "stretching_constant_eV_per_Å2": 5.2}], "Al's_neighbours_in_the_pure_crystal": [{"to": "4 Sb", "distance_Å": 2.68, "stretching_constant_eV_per_Å2": 5.0}], "principal_stiffnesses_against_moving_that_atom_alone_eV_per_Å2": {"Si": [9.7, 9.7, 9.7], "Al in the pure crystal": [8.2, 8.2, 8.2]}}, "PBEsol": {"mean_conductivity_at_300_K_without_free_carriers_W_per_m_K": {"pure": 40.7, "1e17 per cm³": 40.7, "1e18 per cm³": 40.6, "1e19 per cm³": 39.8, "1e20 per cm³": 34.5, "1e21 per cm³": 21.3}, "defects_per_cm3_that_lower_it_by": {"a tenth": 5.7e+19, "half": "over 1e21"}, "with_1e20_defects_per_cm3": {"fall_at_300_K_percent": 15, "added_thermal_resistivity_at_300_K_m_K_per_kW": 4.4, "conductivity_at_300_K_with_part_of_the_scattering_W_per_m_K": {"the change of mass alone": 40.7, "the change of the bonds alone": 34.5}, "other_conductivities_W_per_m_K": {"at 200 K": {"pure": 68.7, "with_defects": 54.1}, "at 400 K": {"pure": 28.0, "with_defects": 24.9}, "at 600 K": {"pure": 16.6, "with_defects": 15.5}, "with boundaries that limit free paths to 20 nm, at 300 K": {"pure": 5.02, "with_defects": 4.39}, "with boundaries that limit free paths to 100 nm, at 300 K": {"pure": 12.2, "with_defects": 10.1}, "with boundaries that limit free paths to 1000 nm, at 300 K": {"pure": 25.9, "with_defects": 21.2}}, "below_which_half_of_the_heat_is_carried_by_relaxation_times_at_300_K": {"frequency_THz": {"pure": 1.3}, "free_path_nm": {"pure": 400}}, "mean_scattering_rates_of_phonons_at_300_K_per_ns": {"0.5 THz": {"by_the_defects": 0.0059, "by_their_mass_alone": 7e-06, "by_their_bonds_alone": 0.0059, "in_the_pure_crystal": 1.7}, "1 THz": {"by_the_defects": 0.16, "by_their_mass_alone": 0.00015, "by_their_bonds_alone": 0.16, "in_the_pure_crystal": 3.1}, "1.5 THz": {"by_the_defects": 5.8, "by_their_mass_alone": 0.0023, "by_their_bonds_alone": 5.9, "in_the_pure_crystal": 17}, "2 THz": {"by_the_defects": 23, "by_their_mass_alone": 0.0081, "by_their_bonds_alone": 23, "in_the_pure_crystal": 35}, "3 THz": {"by_the_defects": 17, "by_their_mass_alone": 0.0031, "by_their_bonds_alone": 17, "in_the_pure_crystal": 35}}}, "lowest_resonance": "none up to 3.3 THz, below which over 90% of the pure crystal's heat is carried", "the_guest's_neighbours": [{"to": "4 Sb", "distance_Å": 2.63, "stretching_constant_eV_per_Å2": 5.2}], "Al's_neighbours_in_the_pure_crystal": [{"to": "4 Sb", "distance_Å": 2.67, "stretching_constant_eV_per_Å2": 5.0}], "principal_stiffnesses_against_moving_that_atom_alone_eV_per_Å2": {"Si": [9.4, 9.4, 9.4], "Al in the pure crystal": [7.9, 7.9, 7.9]}}}, "structure": {"host": {"cell_in_Å": {"r²SCAN": {"a": 6.184}, "PBEsol": {"a": 6.169}}, "sites_in_r²SCAN": [["Al", "4a", 0.0, 0.0, 0.0], ["Sb", "4c", 0.25, 0.25, 0.25]], "starting_structure": "a measured one from the Crystallography Open Database"}, "the_guest's_place_in_r²SCAN_as_fractions_of_the_cell": [0.0, 0.0, 0.001], "nearby_atoms_in_r²SCAN_in_Å_from_the_guest_with_x_along_a_and_y_in_the_plane_of_a_and_b": [["Si", 0.0, 0.0, 0.0], ["Sb", 1.52, 1.52, 1.51], ["Sb", -1.52, -1.52, 1.52], ["Sb", -1.51, 1.52, -1.52], ["Sb", 1.52, -1.52, -1.52], ["Al", 3.09, 3.09, -0.04], ["Al", -3.09, -3.09, -0.04], ["Al", -3.08, -0.04, -3.09], ["Al", 0.04, 3.09, -3.09], ["Al", 3.09, -0.04, 3.09], ["Al", 0.04, -3.09, 3.09], ["Al", 3.09, -3.09, 0.03], ["Al", -0.03, -3.09, -3.09], ["Al", 3.09, 0.03, -3.09], ["Al", -3.09, 3.09, 0.03], ["Al", -3.09, 0.03, 3.09], ["Al", -0.04, 3.09, 3.09]]}, "notes": {"on all the methods": ["These values are for this defect alone, spread at random, with no clusters or precipitates. The higher concentrations may be far more than the crystal can dissolve.", "A charged defect comes with free carriers or with other defects that balance its charge, and their own scattering is left out, as is any heat that carriers conduct. For a shallow dopant, the free carriers can scatter more than the dopant does.", "The charge's pull on the ions is included only within the supercell. In 16 tests in r²SCAN, carrying it on to 11 Å by Coulomb's law typically raised the added resistivity by about 10% (from −4 to +21%), so it's probably a little low here, unless other charges screen that pull. The rates at the lowest frequencies typically rose by half, and at most nearly threefold, while some others fell. In 56 more tests it moved the lowest resonance by over 10% in about a tenth, and at most by a factor of two.", "Spin–orbit coupling is left out.", "In r²SCAN, the added resistivity at 1e20 per cm³ changes by 0.59% without the finest mesh of wavevectors, by relaxation times, and by 8.9% if the second neighbours' own force constants come from the strain alone.", "The pure crystal's own force constants and scattering rates were calculated once beforehand, in 218 core-hours, which the runs below leave out.", "VASP prints its BRMIX warning once in a charged cell's first, rough run, since that starts from neutral atoms' density. That one is harmless."], "on PBEsol": ["Left free, it lost some of the symmetry of r²SCAN's structure in the small supercell, but gained under 1 meV by that. The single k-point lacks that symmetry too and is the likely cause, so it was relaxed again with the symmetry held, and that is the structure used."]}, "run_times": ["r²SCAN relaxation in VASP, 3 runs (64 to 216 atoms): 718 to 1,665 s each on 32 vCPUs (AMD EPYC, Intel Xeon).", "r²SCAN relaxation in VASP (64 atoms): 76 s on 16 vCPUs (AMD EPYC).", "r²SCAN force constants in VASP (64 atoms): 1,261 s on 16 vCPUs (Intel Xeon).", "the change in the force constants, and the supercell's stability, 4 runs: 2 s each on 4 vCPUs (AMD EPYC).", "r²SCAN force constants in VASP, 2 runs (216 atoms): 1,933 to 2,140 s each on 32 vCPUs (AMD EPYC).", "the T-matrix, and the Boltzmann equation in phono3py, 3 runs: 276 to 348 s each on 16 vCPUs (AMD EPYC, Intel Xeon).", "the scattering's phase shifts, for any resonances, 3 runs: 73 to 92 s each on 16 vCPUs (AMD EPYC, Intel Xeon).", "HSE06 relaxation in VASP (64 atoms): 643 s on 16 vCPUs (Intel Xeon).", "HSE06 force constants in VASP (64 atoms): 1,065 s on 16 vCPUs (AMD EPYC).", "PBEsol relaxation in VASP, 2 runs (64 atoms): 46 to 112 s each on 16 vCPUs (AMD EPYC, Intel Xeon).", "PBEsol force constants in VASP (64 atoms): 217 s on 16 vCPUs (AMD EPYC)."]}